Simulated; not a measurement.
{"formula": "TlHgScF6", "space_group": "P312", "property": "Bader charges", "method": {"name": "r²SCAN, with Bader's analysis of the density", "program": "our DFT code", "known_error": "In our tests on over 100 crystals, our DFT code's and VASP's mean charges of an element differed by 0.01 e in the median, and by about 0.3 e at most, in perchlorates, where our DFT code's match a calculation with all the electrons."}, "notes": ["A Bader charge is not an oxidation state: in a salt it's usually smaller, and in an alloy it also counts how the atoms share the space.", "Our own script averages the atoms' charges, and gives any maximum of the density on a bond between two like atoms of a non-metal or metalloid to those atoms.", "The values leave out spin–orbit coupling.", "The remaining notes are on the crystal's structure and ground state.", "The gap of a halide in r²SCAN is typically 25 to 35% too narrow, by our tests."], "values": {"mean_charges_e": {"Tl": 0.93, "Hg": 1.34, "Sc": 2.24, "F": -0.75}, "mean_basin_volumes_Å3": {"Tl": 32.2, "Hg": 19.5, "Sc": 8.2, "F": 17.1}}, "structure": {"cell": {"a": 5.926, "c": 5.546}, "sites": [["Tl", "1a", 0, 0, 0], ["Hg", "1d", "1/3", "2/3", 0.5], ["Sc", "1f", "2/3", "1/3", 0.5], ["F", "6l", 0.3968, 0.0354, 0.2977]], "relaxed_in": "r²SCAN", "starting_structure": "a calculated one from the Alexandria database"}, "ground_state": {"method": "r²SCAN", "program": "our DFT code", "energy_above_hull_meV_per_atom": 62, "magnetic_order": "none"}, "notes_on_the_results": {"notes": ["The basins leave out 4% of the cell, where the density is under 0.001 electrons per bohr³."]}, "run_times": {"this_property": ["Our DFT code, r²SCAN single point with Bader charges (9 atoms, 7×7×7 k-mesh): 27 s on 4 vCPUs (Intel Xeon)."]}}